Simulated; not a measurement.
{"title": "On bare hexagonal La₂O₃(0001), one La atom takes 3 Cl and then 1 NH₃", "sort": "ligand addition", "process": "A model of a step in thermal atomic layer etching. Materials and reagents are varied systematically, so this pair needn't be a known or workable etch.", "surface": "bare hexagonal La₂O₃(0001). The reacting atom is one of the top La atoms, chosen for its low coordination. It starts with 6 O as neighbours.", "notation": "Each energy is that of its equation's right side less the left, so it's negative where energy is released. What isn't in square brackets is a gas.", "series": [{"series": "On oxides, a metal atom takes 3 Cl and then 1 NH₃", "what_changes": "the surface", "here": "bare hexagonal La₂O₃(0001)"}, {"series": "On bare hexagonal La₂O₃(0001), one La atom takes 3 Cl and then 1 of a neutral base", "what_changes": "the ligand", "here": "NH₃"}, {"series": "On bare hexagonal La₂O₃(0001), one La atom takes 3 Cl and then one NH₃ after another", "what_changes": "their number", "here": 1}], "method": {"slab": "The slab was cut from the bulk crystal, with 2 layers of five planes, of which the lowest is held. Its back is bare and relaxed. For this record DFT relaxed all but the 45 held atoms of the slab's 90 (La₃₆O₅₄), in a periodic cell of 11.79 by 11.79 Å at 120° (1.20 nm²) that is 30 Å high.", "dft": "Plane-wave PAW DFT in our DFT code, with a cutoff of 570 eV (around which the plane waves fade out), a 2×2 mesh of k-points shifted from Γ by 0.5 and 0.5 of a step, Gaussian smearing of 0.02 eV and a dipole correction. Each gas is one molecule in a box, at the same cutoff. Structures were converged on r²SCAN+rVV10's own forces, to 0.03 eV/Å unless a doubt says otherwise, by our optimiser, in which a learned potential only chooses the next point. Each energy is then a single point with a search for lower electronic states, magnetic ones included. The values in HSE06-D3(BJ), rev-vdW-DF2, RPBE and ωB97M-V are such single points on r²SCAN+rVV10's structures, and not those methods' own minima or saddles. RPBE has no dispersion term, so can put a state that dispersion binds, as it does a large adsorbed molecule, far too high.", "search": "Each changed surface was searched with the potential PET-MAD-S 1.6, learned from r²SCAN without spin, with D3(BJ) added, in 480 to 1056 relaxations from random starts, short hot dynamics, ligands placed anew, hops of anions and hops of protons. Only forms in which every ligand is whole and bonded to the reacting atom, and no other metal atom has moved by over 1.6 Å, were counted. Those counts include a deeper search, from new starts and with more moves of anions, for the surface with 3 Cl on its La atom and 3 H on its O atoms, the surface with 3 Cl and 1 NH₃ on its La atom and 3 H on its O atoms and the surface without its La atom and with 3 H in its place. Some of its starts had the Cl and OH where other ligands' searches had put them. The vacancy was also searched without the limit on moves, which gained 0.1 eV at most. Molecules' shapes and spins were searched with the learned potential OrbMol-v2. DFT relaxed the lowest one or few of each, and its own lowest is given. A lower form may exist.", "crystal": "The bulk crystal is La₂O₃ in the space group P-3m1, relaxed in r²SCAN+rVV10, with a 6×6×3 mesh of k-points."}, "known_errors": ["This sort of step hasn't been checked against measurements on surfaces.", "A search with twice the effort and another seed led DFT to a form of one of the changed surfaces over 0.1 eV lower in 11 of 46 repeated cases (by up to 1.33 eV). Those repeats were made without any deeper search. On halides, slabs with 1.5 to 2.1 times the atoms changed 12 cases' energies by 0.076 eV on average (2.1% of their mean size), and by at most 0.22. VASP, on the same structures and where it found the same total moments, changed 26 cases' energies by 0.035 eV on average (1.3% of their mean size), and by at most 0.18. A finer k-mesh changed 24 cases' energies by 0.007 eV on average (0.2% of their mean size), and by at most 0.08.", "With two or more ligands on the atom, one search alone can miss a far lower form. ", "Molecules and crystals passed our check of the changes between like cases, against measured or tabulated enthalpies, which include the vibrations that these energies lack. r²SCAN+rVV10's mean errors, with their shares of the enthalpies' mean size, were 0.17 eV (5%) for 19 sublimations of halides, 0.10 eV (9%) for 13 gaseous dimers and adducts, 0.31 eV (33%) for 9 gas reactions that each exchange two to four F for Cl (half of it from InF₃ alone) and 0.33 eV (35%) for 4 reactions that form gaseous acetylacetonates. In the first two groups its values mostly lie above the enthalpies. On r²SCAN+rVV10's structures the four shares were 4, 8, 50 and 52% in HSE06-D3(BJ); 11, 10, 39 and 46% in rev-vdW-DF2; 43, 42, 41 and 53% in RPBE; 4, 5, 35 and 24% in ωB97M-V.", "Energies are electronic ones, extrapolated to no smearing, with no zero-point, thermal or entropy terms and no spin–orbit coupling. They hold for this slab and coverage, and the slab's size wasn't varied for this case.", "These are differences between minima. No barrier was calculated, nor any decomposition of the ligands, and each gas is the one written molecule, though some would condense or form larger ones."], "values": [{"quantity": "energy to take up the last ligand", "definition": "[the surface with 3 Cl on its La atom and 3 H on its O atoms] + NH₃ → [the surface with 3 Cl and 1 NH₃ on its La atom and 3 H on its O atoms]", "eV": {"r²SCAN+rVV10": -0.57, "HSE06-D3(BJ)": -0.44, "rev-vdW-DF2": -0.51, "RPBE": -0.2, "ωB97M-V": -0.47}, "agreement": "The 4 methods with dispersion agree on the sign, and span 0.13 eV, or 23% of r²SCAN+rVV10's value. RPBE, without dispersion, has the same sign as r²SCAN+rVV10."}, {"quantity": "energy for the atom to leave with its ligands", "definition": "[the surface with 3 Cl and 1 NH₃ on its La atom and 3 H on its O atoms] → [the surface without its La atom and with 3 H in its place] + LaCl₃(NH₃)", "eV": {"r²SCAN+rVV10": 4.77, "HSE06-D3(BJ)": 5.13, "rev-vdW-DF2": 4.13, "RPBE": 1.78, "ωB97M-V": 4.84}, "agreement": "The 4 methods with dispersion agree on the sign, and span 1.00 eV, or 21% of r²SCAN+rVV10's value. RPBE, without dispersion, has the same sign as r²SCAN+rVV10."}, {"quantity": "energy of the whole removal from this site", "definition": "[the starting surface] + 3 HCl + NH₃ → [the surface without its La atom and with 3 H in its place] + LaCl₃(NH₃)", "eV": {"r²SCAN+rVV10": -2.28, "HSE06-D3(BJ)": -2.24, "rev-vdW-DF2": -2.06, "RPBE": -2.67, "ωB97M-V": -2.2}, "agreement": "The 4 methods with dispersion agree on the sign, and span 0.22 eV, or 10% of r²SCAN+rVV10's value. RPBE, without dispersion, has the same sign as r²SCAN+rVV10."}, {"quantity": "energy of the whole removal from the bulk crystal", "definition": "[one La atom's share of the bulk crystal] + 3 HCl + NH₃ → LaCl₃(NH₃) + 1.5 H₂O", "eV": {"r²SCAN+rVV10": -0.75, "HSE06-D3(BJ)": -0.66, "rev-vdW-DF2": -0.68, "RPBE": -1.57, "ωB97M-V": -0.63}, "agreement": "The 4 methods with dispersion agree on the sign, and span 0.12 eV, or 16% of r²SCAN+rVV10's value. RPBE, without dispersion, has the same sign as r²SCAN+rVV10."}], "notes": ["In the search for the surface with 3 Cl on its La atom and 3 H on its O atoms, the learned potential met a form 0.15 eV below its own lowest, in which a ligand was no longer bonded to the reacting atom, and which DFT didn't calculate. That form was passed over, so the state may be metastable.", "With 3 Cl, 1 of the surface's own O has changed site. That state's energy includes this, on which the methods can differ much.", "In the search for the surface with 3 Cl and 1 NH₃ on its La atom and 3 H on its O atoms, the learned potential met a form 0.57 eV below its own lowest, in which a ligand was no longer bonded to the reacting atom, and which DFT didn't calculate. That form was passed over, so the state may be metastable."], "states": {"about": "All of these are r²SCAN+rVV10's, unless a key names another method. An atom's number is its place in the cell, and a bonded neighbour is any atom within about 1.3 times the sum of the covalent radii. A slab's gap and edges are those of the whole thin slab at its k-points, surface states and underside included, so they aren't the material's own. Those points omit Γ, so they can overstate even the slab's gap, and serve only to compare states. Where a molecule has no bound empty level, its LUMO is a state of its box. The dipole is the whole cell's, and is positive where its positive end is on top. Numbers differ from state to state. Positions are those of the reacting atom, its ligands and their bonded neighbours, or of the atoms around a vacancy, with the vacuum along +z.", "each": [{"state": "the starting surface", "formula": "La₃₆O₅₄", "bonded_neighbours_Å": {"La78": "O87 2.35, O90 2.35, O86 2.35, O69 2.72, O70 2.72, O72 2.72"}, "bonds_that_tie_it_to_the_surface_Å": {"La78": [2.35, 2.35, 2.35, 2.72, 2.72, 2.72]}, "bader_charges_e": {"La78": 2.09}, "gap_eV": {"r²SCAN+rVV10": 4.45, "HSE06-D3(BJ)": 5.39}, "band_edges_from_the_vacuum_eV": {"r²SCAN+rVV10": {"highest_filled": -5.74, "lowest_empty": -1.29}, "HSE06-D3(BJ)": {"highest_filled": -6.37, "lowest_empty": -0.98}}, "dipole_e_Å": 0.01, "positions_Å": "O69 0.00 6.80 14.16; O70 1.96 10.20 14.16; O72 3.92 6.80 14.16; La78 1.96 7.94 15.67; O86 1.96 5.67 16.27; O87 0.00 9.07 16.27; O90 3.92 9.07 16.27"}, {"state": "the surface with 3 Cl on its La atom and 3 H on its O atoms", "formula": "La₃₆H₃O₅₄Cl₃", "other_starts_relaxed_by_dft_lie_higher_by_eV": [0.1, 0.12, 0.2, 0.24, 0.24, 0.32], "bonded_neighbours_Å": {"La78": "O86 2.33, O72 2.35, O69 2.46, O87 2.63, O70 2.98, Cl96 3.00, Cl92 3.13, Cl94 3.20", "H91": "O87 0.96", "H93": "O90 0.96", "H95": "O88 0.97"}, "bonds_that_tie_it_to_the_surface_Å": {"La78": [2.33, 2.35, 2.46, 2.63, 2.98]}, "ligands'_bonds_to_metal_atoms_Å": ["Cl: Cl92–La74 2.87, Cl92–La75 3.14, Cl92–La78 3.13", "Cl: Cl94–La77 2.92, Cl94–La78 3.20, Cl94–La81 3.02", "Cl: Cl96–La78 3.00, Cl96–La79 2.93"], "rise_from_its_starting_place_Å": 0.26, "bader_charges_e": {"La78": 2.12, "Cl92": -0.77, "Cl94": -0.77, "Cl96": -0.78, "sum over the ligands": -2.33}, "gap_eV": {"r²SCAN+rVV10": 4.1, "HSE06-D3(BJ)": 5.15}, "dipole_e_Å": -0.53}, {"state": "the surface with 3 Cl and 1 NH₃ on its La atom and 3 H on its O atoms", "formula": "La₃₆NH₆O₅₄Cl₃", "other_starts_relaxed_by_dft_lie_higher_by_eV": [0.09, 0.1, 0.13, 0.17], "bonded_neighbours_Å": {"La78": "O87 2.31, O86 2.37, O90 2.37, N95 2.72, Cl93 2.99, Cl91 3.03, Cl94 3.34", "H92": "O72 1.00, La81 2.65, La63 2.66", "H99": "O70 1.00, La63 2.66", "H100": "O89 0.97"}, "bonds_that_tie_it_to_the_surface_Å": {"La78": [2.31, 2.37, 2.37]}, "ligands'_bonds_to_metal_atoms_Å": ["Cl: Cl91–La77 2.91, Cl91–La78 3.03", "Cl: Cl93–La74 2.97, Cl93–La75 3.09, Cl93–La78 2.99", "Cl: Cl94–La78 3.34, Cl94–La79 3.00, Cl94–La81 3.02", "NH₃: N95–La78 2.72"], "rise_from_its_starting_place_Å": 1.15, "bader_charges_e": {"La78": 2.12, "Cl91": -0.78, "Cl93": -0.77, "Cl94": -0.79, "N95": -1.13, "sum over the ligands": -2.29}, "gap_eV": {"r²SCAN+rVV10": 4.27, "HSE06-D3(BJ)": 5.29}, "band_edges_from_the_vacuum_eV": {"r²SCAN+rVV10": {"highest_filled": -6.06, "lowest_empty": -1.8}, "HSE06-D3(BJ)": {"highest_filled": -6.69, "lowest_empty": -1.4}}, "dipole_e_Å": -0.28, "positions_Å": "La63 3.96 9.07 12.69; O70 1.78 10.42 14.06; O72 4.28 6.59 14.20; La74 -0.01 4.45 15.67; La75 -1.77 7.90 15.75; La77 3.88 4.41 15.73; La78 2.00 7.76 16.82; La79 4.00 11.32 15.78; La81 6.08 8.02 15.69; O86 1.95 5.74 15.58; O87 0.18 9.11 16.36; O89 6.09 5.64 16.62; O90 3.43 8.80 15.24; Cl91 3.57 5.66 18.34; H92 3.75 7.30 14.66; Cl93 -0.35 6.29 17.97; Cl94 4.67 9.40 17.98; N95 1.86 8.38 19.46; H96 2.39 7.62 19.88; H97 0.93 8.34 19.86; H98 2.30 9.24 19.76; H99 2.21 9.69 14.59; H100 5.73 5.68 17.53"}, {"state": "NH₃", "formula": "NH₃", "bader_charges_e": {"N1": -1.05}}, {"state": "the surface without its La atom and with 3 H in its place", "formula": "La₃₅H₃O₅₄", "other_starts_relaxed_by_dft_lie_higher_by_eV": [0.25, 0.39, 0.44], "bonded_neighbours_Å": {"H90": "O85 0.96", "H91": "O86 0.96", "H92": "O89 0.96", "O85": "H90 0.96, La77 2.44, La74 2.44", "O86": "H91 0.96, La76 2.44, La75 2.45", "O89": "H92 0.96, La78 2.44, La80 2.45", "O70": "La61 2.47, La78 2.58, La76 2.59, La63 2.83, La60 2.84", "O72": "La62 2.45, La80 2.49, La77 2.66, La63 2.74, La59 2.90", "O69": "La56 2.45, La75 2.50, La74 2.65, La60 2.75, La59 2.90"}, "gap_eV": {"r²SCAN+rVV10": 4.36, "HSE06-D3(BJ)": 5.16}, "dipole_e_Å": 0.13, "positions_Å": "O69 -0.36 6.74 14.15; O70 1.97 10.51 14.17; O72 4.28 6.75 14.15; O85 1.96 5.69 15.98; O86 -0.29 9.24 16.77; O89 4.24 9.26 16.80; H90 1.97 6.66 15.94; H91 0.30 8.89 17.44; H92 3.72 8.95 17.55"}, {"state": "LaCl₃(NH₃)", "formula": "LaNH₃Cl₃", "bonded_neighbours_Å": {"La1": "N5 2.61, Cl2 2.61, Cl3 2.61, Cl4 2.61"}, "bader_charges_e": {"La1": 2.07, "Cl2": -0.72, "Cl3": -0.72, "Cl4": -0.72, "N5": -1.14}, "homo_lumo_gap_eV": {"r²SCAN+rVV10": 5.12, "HSE06-D3(BJ)": 6.3}, "positions_Å": "La1 8.79 8.83 7.96; Cl2 7.66 10.60 6.41; Cl3 7.82 6.40 8.06; Cl4 10.60 9.57 9.70; N5 7.00 9.45 9.76; H6 7.44 9.80 10.61; H7 6.43 8.65 10.00; H8 6.38 10.18 9.42"}, {"state": "HCl", "formula": "HCl", "bonded_neighbours_Å": {"H1": "Cl2 1.28"}, "bader_charges_e": {"H1": 0.29, "Cl2": -0.29}}, {"state": "H₂O", "formula": "H₂O", "bonded_neighbours_Å": {"H1": "O2 0.96"}, "bader_charges_e": {"H1": 0.57, "O2": -1.14}}]}, "run_times": ["r²SCAN+rVV10 relaxation in our DFT code, with the learned potential PET-MAD choosing the steps, 21 runs (90 to 100 atoms): 78 to 518 s each on 16 vCPUs (AMD EPYC, AMD EPYC 9755, Intel Xeon).", "r²SCAN+rVV10 single point in our DFT code, with a search for lower electronic states, 21 runs (90 to 100 atoms): 146 to 457 s each on 16 vCPUs (AMD EPYC, AMD EPYC 9755, Intel Xeon).", "search for low forms with the learned potential PET-MAD and D3(BJ), 20 runs (90 to 109 atoms): 793 to 4,721 s each on 16 vCPUs (AMD EPYC, Intel Xeon).", "search for low forms with the learned potential PET-MAD and D3(BJ) (90 atoms): 1,950 s on 32 vCPUs (AMD EPYC).", "rev-vdW-DF2 single point in our DFT code, with a search for lower electronic states, 5 runs (90 to 100 atoms): 117 to 273 s each on 16 vCPUs (AMD EPYC, Intel Xeon 6975P-C).", "RPBE single point in our DFT code, with a search for lower electronic states, 5 runs (90 to 100 atoms): 108 to 182 s each on 16 vCPUs (AMD EPYC).", "HSE06-D3(BJ) single point in our DFT code, with a search for lower electronic states, 3 runs (90 to 92 atoms): 26 to 36 s each on one H200.", "ωB97M-V single point in our DFT code, with a search for lower electronic states, 2 runs (90 to 92 atoms): 84 to 90 s each on one H200.", "a run of our DFT code that needed more memory, 3 runs (92 to 96 atoms): 259 to 2,045 s each on 16 vCPUs (AMD EPYC, Intel Xeon).", "HSE06-D3(BJ) single point in our DFT code, with a search for lower electronic states (96 atoms): 1,262 s on 32 vCPUs (AMD EPYC 9755).", "ωB97M-V single point in our DFT code, with a search for lower electronic states (96 atoms): 1,636 s on 32 vCPUs (AMD EPYC).", "HSE06-D3(BJ) single point in our DFT code, with a search for lower electronic states (100 atoms): 30 s on one H100.", "ωB97M-V single point in our DFT code, with a search for lower electronic states, 2 runs (92 to 100 atoms): 91 to 99 s each on one H100.", "search for a molecule's low forms with the learned potential OrbMol-v2, 4 runs (2 to 8 atoms): 8 to 18 s each on 8 vCPUs (AMD EPYC, Intel Xeon).", "r²SCAN+rVV10 relaxation of a molecule in our DFT code, with the learned potential OrbMol-v2 choosing the steps, 4 runs (2 to 8 atoms): 13 to 30 s each on 16 vCPUs (AMD EPYC).", "r²SCAN+rVV10 single point of a molecule in our DFT code, with a search for lower electronic states, 4 runs (2 to 8 atoms): 32 to 92 s each on 8 vCPUs (AMD EPYC, Intel Xeon).", "rev-vdW-DF2 single point of a molecule in our DFT code, with a search for lower electronic states, 4 runs (2 to 8 atoms): 18 to 148 s each on 8 vCPUs (AMD EPYC, Intel Xeon).", "RPBE single point of a molecule in our DFT code, with a search for lower electronic states, 4 runs (2 to 8 atoms): 9 to 60 s each on 8 vCPUs (AMD EPYC, Intel Xeon).", "HSE06-D3(BJ) single point of a molecule in our DFT code, with a search for lower electronic states, 3 runs (2 to 4 atoms): 17 to 23 s each on 8 vCPUs (AMD EPYC).", "ωB97M-V single point of a molecule in our DFT code, with a search for lower electronic states, 3 runs (2 to 4 atoms): 60 to 68 s each on 8 vCPUs (AMD EPYC).", "HSE06-D3(BJ) single point of a molecule in our DFT code, with a search for lower electronic states (8 atoms): 62 s on 16 vCPUs (Intel Xeon).", "ωB97M-V single point of a molecule in our DFT code, with a search for lower electronic states (8 atoms): 127 s on 16 vCPUs (AMD EPYC).", "r²SCAN+rVV10 single point of the bulk crystal in our DFT code, with a search for lower electronic states (5 atoms): 5 s on 16 vCPUs (AMD EPYC).", "rev-vdW-DF2 single point of the bulk crystal in our DFT code, with a search for lower electronic states (5 atoms): 4 s on 16 vCPUs (AMD EPYC).", "RPBE single point of the bulk crystal in our DFT code, with a search for lower electronic states (5 atoms): 5 s on 16 vCPUs (AMD EPYC).", "HSE06-D3(BJ) single point of the bulk crystal in our DFT code, with a search for lower electronic states (5 atoms): 13 s on one H200.", "ωB97M-V single point of the bulk crystal in our DFT code, with a search for lower electronic states (5 atoms): 15 s on one H200."]}